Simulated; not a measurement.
{"formula": "SmCuO2", "space_group": "R-3m", "property": "surface energy and band edges", "of": {"face": "(0 1 -1 5)", "termination": "half a plane of SmO2, with Cu at 1.16 Å beneath it as cut"}, "method": {"name": "r²SCAN on a slab, with HSE06 for the band edges that are marked so", "program": "our DFT code", "known_error": "In our tests on ten faces, ionisation energies were on average 0.4 eV off in HSE06 and 0.8 in r²SCAN, and up to 1.1 and 1.7 too low (MgO), and seven faces' affinities 0.3 and 0.4 eV off on average, and up to 0.9 and 1.2; the surface energy is untested."}, "notes": ["The band edges are the crystal's own, and leave out the face's states in the gap.", "The cut leaves half of one plane on each side, and a face that ends in a whole plane can have very different values.", "The cut breaks 7.0 Sm–O (2.35 Å) and 3.5 Cu–O (1.80 Å) bonds per nm², for the two new faces together.", "The band edges leave out the 4f levels of Sm, which may really lie in the gap and set the ionisation energy or the affinity.", "The slab is bare and stoichiometric. A learned potential (PET-OMat) chose its cut and starting positions, from which r²SCAN relaxed it, with its middle held. A reconstruction may have been missed.", "The remaining notes are on the crystal's structure and ground state.", "Sm is calculated as trivalent, with its 4f electrons held in the core, so their moment and levels are left out. Its PAW file is pslibrary's, regenerated with an added f projector that was set by agreement with VASP.", "r²SCAN binds monovalent Cu in oxides too weakly against divalent Cu and the metal, by about 0.1 eV for each Cu atom in our test against measurement. So it makes Cu₂O unstable against CuO and Cu, though the real one is stable. Sm's empty 4f level may really lie below the conduction band, and narrow the gap.", "r²SCAN puts Cu's and Ag's filled d levels too high, so such a compound's gap is typically 0.8 to 1.5 eV too narrow, and can close."], "caution": "Some of these results are doubtful; see the notes after them.", "structure": {"cell": {"a": 3.664, "c": 17.006}, "sites": [["Sm", "3a", 0, 0, 0], ["Cu", "3b", 0, 0, 0.5], ["O", "6c", 0, 0, 0.3941]], "relaxed_in": "r²SCAN", "starting_structure": "a measured one from the Crystallography Open Database", "slab": {"atoms": 80, "thickness_A": 23.2, "surface_cell": {"a": 3.66, "b": 15.5, "gamma": 90.0}}}, "values": {"surface_energy_J_per_m2": 1.1, "ionisation_energy_eV": 5.18, "electron_affinity_eV": 2.41, "ionisation_energy_hse06_eV": 5.93, "electron_affinity_hse06_eV": 2.14, "gap_at_face_eV": 1.49, "filled_surface_states_above_valence_top_eV": 0.55, "empty_surface_states_below_conduction_bottom_eV": 0.73, "tensile_surface_stress_averaged_over_directions_N_per_m": 1.1, "outer_atoms_move_out_from_slab_middle_A": {"O": {"least": -0.37, "greatest": -0.13}, "Sm": -0.34}}, "ground_state": {"method": "r²SCAN", "program": "our DFT code", "energy_above_hull_meV_per_atom": 35, "magnetic_order_without_4f_moments": "none"}, "notes_on_the_results": {"notes": ["Relaxing moves Cu atoms by up to 1.4 Å, so the values are of a face that has rearranged, and may no longer end as it was cut.", "Another cut of this face gives 1.08 J/m²."]}, "run_times": {"this_property": ["The learned potential PET-OMat, first guess at the structure, which DFT may not use (4 atoms): 9 s on 4 vCPUs (Intel Xeon).", "The learned potential PET-OMat, screening and relaxations of candidate slabs, 3 runs (at most 128 atoms): from 43 s (1 face) to 3.8 min (12 faces) on 16 vCPUs (AMD EPYC), summing to 6.0 min.", "Our DFT code, r²SCAN relaxation in a fixed cell, 8 runs (cell with vacuum): from 9 s (20 atoms, 15 k-points, 5 steps) to 71 s (80 atoms, 10 k-points, 6 steps) on 16 vCPUs (AMD EPYC), summing to 5.0 min.", "Our DFT code, r²SCAN single point, 7 runs: from 7 s (4 atoms, 216 k-points) to 33 s (28 atoms, 16 k-points, cell with vacuum) on 4 vCPUs (AMD EPYC), summing to 2.0 min.", "Our DFT code, r²SCAN single point, 8 runs (cell with vacuum): from 12 s (28 atoms, 24 k-points) to 70 s (80 atoms, 12 k-points) on 16 vCPUs (AMD EPYC), summing to 4.4 min.", "Our DFT code, r²SCAN single point with band energies, 4 runs (cell with vacuum): from 23 s (28 atoms, 24 k-points, bands at 26 k-points) to 1.7 min (80 atoms, 12 k-points, bands at 21 k-points) on 16 vCPUs (AMD EPYC), summing to 4.4 min.", "Our DFT code, r²SCAN single point with band energies, 2 runs (4 atoms, bands at 1 k-point): 7 s (108 k-points) and 8 s (196 k-points) on 4 vCPUs (AMD EPYC).", "Our DFT code, HSE06 single point with band energies (4 atoms, 196 k-points, bands at 3 k-points): 46 s on 16 vCPUs (AMD EPYC).", "Our DFT code, HSE06 single point, 4 runs (cell with vacuum): from 3.0 min (20 atoms, 8 k-points) to 93 min (56 atoms, 4 k-points) on 16 vCPUs (AMD EPYC), summing to 3.1 h.", "Together these used 55 vCPU-hours.", "These runs were for 4 cuts of its faces together."]}}